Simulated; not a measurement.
{"property": "capture of carriers at a defect's level", "host": "α-quartz SiO₂", "formula": "SiO2", "space_group": "P3_221", "defect": "Sn on a site of Si next to Zr on a site of Si", "symbol": "Sn_Si–Zr_Si", "level": "(0/-1)", "series": ["Capture at the levels of Sn_Si–Zr_Si in α-quartz SiO₂", "Capture at the (0/-1) level of Sn_Si in α-quartz SiO₂, alone and with a neighbouring defect", "Capture at the (0/-1) level of Zr_Si in α-quartz SiO₂, alone and with a neighbouring defect"], "method": "Every value is calculated by DFT, and not measured, in our plane-wave PAW DFT code. Each is under its method's name: the screened hybrid HSE06; DD-r²SCAN, which is r²SCAN with a share of 1/ε∞ = 0.417 of unscreened exact exchange; the middle-range hybrid HISS; or plain r²SCAN, whose gap is too narrow. The cell has 144 sites, on r²SCAN's lattice, with one mean-value k-point and smooth cutoffs centred on 510 eV (HSE06 and HISS) and 540 eV (DD-r²SCAN and r²SCAN). Each charge's start came from a search of many sites, shapes and spins in r²SCAN and HSE06, on an earlier build, or from further HSE06 relaxations that bettered it. HSE06 relaxed those starts. To find two states that a downhill path joins, one charge's structure is then given the other charge and relaxed. Each method relaxed both states at those spins, and followed each along the line through the minima, with closed shells kept unpolarised. Lower electronic states were searched for at both minima's structures, and not at the other points. The points take a looser SCF tolerance than the default, which moved a test's energy by under 0.2 meV. Where the carrier leaves its orbital on the defect, the difference of the two curves is extended as a straight line. Levels have Kumagai and Oba's correction (Phys. Rev. B 89, 195205), and count from that method's own band edges. The ions beyond the cell are added, as a second vibration that a point charge displaces, to the relaxation energies, Huang–Rhys factors, light, barriers and cross-sections. Cross-sections follow Alkauskas, Yan and Van de Walle (Phys. Rev. B 90, 075202), on each method's anharmonic curves. All take HSE06's electron–phonon coupling with the bands within 26 meV of the edge, uncorrected for the cell's charge, and a point charge's Sommerfeld factor at HSE06's harmonic mean mass. That analysis is by our own code. There is no spin–orbit coupling, dispersion term, vibrational entropy or narrowing of the gap by vibrations.", "lab_check": {"result": "This kind missed most of the marks that were set before it was compared with measurements. Only its levels passed. The figures are HSE06's, mostly for Si, Ge and GaN, and no gate oxide or silicon nitride was checked.", "levels": "Passed in HSE06 and DD-r²SCAN, and missed in the other two. 55 of 57 were found, and missed by 0.13 eV on average (10% of the gap), and by up to 0.67. DD-r²SCAN's missed by 0.13, HISS's by 0.18 and r²SCAN's by 0.28. Differences within a host missed by 0.14 eV, which is 90% of their mean size, though those over 0.2 eV had the right sign in 93% of pairs. The only three in oxides (Ga₂O₃ and ZnO) were all about 0.4 eV too shallow (34 to 71% of their depth). HSE06's gaps of GaN and AlN are 8% too narrow, and the other hybrids' 5 to 16% too wide. Oxides' gaps may be further off.", "relaxation_energies": "Missed. 20 were too large by 0.17 eV on average (53% of the measured mean), as an offset and not a factor, and the other hybrids' were larger still. In GaN about 0.07 eV of that comes from how the measured ones are defined. Changes within a host were good to 28%, and those over 0.1 eV had the right sign in 96% of pairs. Ten phonon energies were 37% too low, largely as they leave out the ions beyond the cell.", "light": "Missed. All 16 energies were too low, by 0.45 eV on average (17%; DD-r²SCAN's missed by 12% and HISS's by 11%) and by up to 1.3 in ZnO, though changes over 0.2 eV within a host all had the right sign. Ten widths in GaN were within 11% on average, but their order was unreliable.", "cross_sections": "Missed badly. 30 of 44 got a value. The 16 that release under three times their relaxation energy were off by a median factor of 10, and by up to 10⁵. The other 14 were off by a median factor of about 6,000, and by up to 10¹⁰ or more, nearly all too low, as were all 7 at attractive centres.", "barriers": "Missed. The cross-sections' own had a value for only 11, which missed by 0.02 eV on average, or as much as their size. Of the 16 classical barriers on the curves, 8 were under 0.1 eV, and the rest were 0.12 to 2.3 eV. So a high barrier or a small cross-section here doesn't show that the real capture is slow."}, "known_error": "A random sample, of 69 levels of 25 defects, was repeated in HSE06 in a cell about twice as large, at one k-point. In gaps over 2 eV the levels moved by 0.3% of the gap on average, the relaxation energies by 1.5% of their mean and the barriers by 5% of theirs. In narrower gaps those were 1.3%, 7% and 27%, the last mostly in a few cases. Cross-sections typically moved under twofold, but at worst by over 10⁵ (in Ge). By the later, fuller set of those repeats, about one in nine distances between the minima, and one in seven Huang–Rhys factors, moved by 10% or more. Searching 26 crossings in all coordinates changed their barriers by about 20% of their mean, and lowered 5 by over 0.1 eV. In a small cell, VASP's HSE06 repeated 172 sums of the two relaxation energies to 0.3% of their mean in the wider gaps, and to 0.5% in the narrower. In one more it ended in another electronic state, and was 55% higher. A barrier that rests on an extended curve is rough. Searching 61 defects again, with three times the random moves, found a lower state at 7 of their 183 stable charges (4%).", "definitions": "Q is the mass-weighted distance along the straight line from the higher charge's minimum (x = 0) to the lower's (x = 1). A charge's relaxation energy is its energy at the other's structure above its own minimum. Its phonon energy is from the cell's curvature along Q about that minimum, and its Huang–Rhys factor counts the phonons in its relaxation. A barrier on the curves is the least classical energy at which the two states meet, with the carrier at its band's edge. Tunnelling or a crossing off the line can make a real activation energy far lower, and a repulsive centre's field adds to it. Marcus's is (released − λ)²/4λ, for the mean relaxation energy λ, where the two are within twofold. A capture is inverted if it releases more than the final charge's relaxation energy. Light's energies are vertical ones, between the level and that band's edge. They're given where they lie in the gap and both charges keep the carrier on the defect, and don't show that it glows. A width is at half height, for a Gaussian. It takes one vibration along the line for all those in the cell, and so is narrower than they would give wherever soft and stiff ones both take part. A cross-section is for direct capture by many phonons alone, into one final structure, and is the coefficient over √(3kT/m), with the density-of-states mass. It leaves out capture through excited or hydrogen-like states, other vibrations, Auger capture and light, so a real one can be far larger. The carrier is taken to be in its band, though many oxides trap holes by themselves. A host's atom between the sites, with an empty site beside it, has sometimes just swung aside by about 1 Å, with its bonds whole. A small v is a vacancy.", "notes_with_values_in_HSE06_unless_they_name_another_method": ["Some of these results are doubtful; see the notes after them."], "band_gap_eV": {"HSE06": 7.82, "DD-r²SCAN": 10.58, "HISS": 8.97, "r²SCAN": 6.61}, "level_above_valence_band_eV": {"HSE06": 5.8, "DD-r²SCAN": 7.52, "HISS": 6.6, "r²SCAN": 4.77}, "distance_between_the_minima_u½Å": {"HSE06": 8.64, "DD-r²SCAN": 8.95, "HISS": 9.06, "r²SCAN": 8.84}, "longest_move_of_an_atom_Å": {"HSE06": 0.68, "DD-r²SCAN": 0.69, "HISS": 0.7, "r²SCAN": 0.71}, "part_of_each_relaxation_energy_from_ions_beyond_the_cell_eV": 0.33, "states": [{"charge": 0, "net_spin_μB": 0, "structure_in_HSE06": "One Sn lies 0.34 Å from a 4-fold site of Si, with 4 O at 1.90 to 1.91 Å. One Zr lies on a 4-fold site of Si, with 4 O at 1.90 to 1.94 Å. Those two atoms are 3.42 Å apart.", "relaxation_energy_eV": {"HSE06": 2.2, "DD-r²SCAN": 2.43, "HISS": 2.42, "r²SCAN": 2.09}, "phonon_energy_meV": {"HSE06": 17, "DD-r²SCAN": 17, "HISS": 17, "r²SCAN": 17}, "Huang_Rhys_factor": {"HSE06": 110.0, "DD-r²SCAN": 120.0, "HISS": 120.0, "r²SCAN": 110.0}}, {"charge": -1, "net_spin_μB": 1, "structure_in_HSE06": "One Sn lies 0.75 Å from a 4-fold site of Si, with 4 O at 2.00 to 2.07 Å. One Zr lies 0.35 Å from a 4-fold site of Si, with 5 O at 1.89 to 2.83 Å. Those two atoms are 3.38 Å apart.", "relaxation_energy_eV": {"HSE06": 1.88, "DD-r²SCAN": 2.28, "HISS": 2.18, "r²SCAN": 1.82}, "phonon_energy_meV": {"HSE06": 21, "DD-r²SCAN": 22, "HISS": 22, "r²SCAN": 21}, "Huang_Rhys_factor": {"HSE06": 75.0, "DD-r²SCAN": 91.0, "HISS": 88.0, "r²SCAN": 73.0}}], "electron_capture": {"reaction": "Sn_Si–Zr_Si(0) + e⁻ → Sn_Si–Zr_Si(-1)", "centre": "neutral", "energy_released_eV": {"HSE06": 2.02, "DD-r²SCAN": 3.06, "HISS": 2.37, "r²SCAN": 1.84}, "barrier_on_the_curves_eV": {"HSE06": 0.01, "DD-r²SCAN": "not found, as the level stops moving", "HISS": 0.02, "r²SCAN": 0.0}, "Marcus's_barrier_eV": {"HSE06": 0.0, "DD-r²SCAN": 0.05, "HISS": 0.0, "r²SCAN": 0.0}, "emitted_light_eV": {"HSE06": 0.14, "DD-r²SCAN": 0.79, "HISS": 0.19}, "absorbed_light_that_frees_the_carrier_eV": {"HSE06": 4.22, "DD-r²SCAN": 5.49, "HISS": 4.79, "r²SCAN": 3.93}, "doubts_on_the_cross_section": "A value over 8.7e-14 cm² passes what s-wave scattering allows at 300 K, so it only shows that the capture is very fast.", "direct_multiphonon_cross_section_at_300_K_cm²": {"HSE06": 1.8e-13, "HISS": 3.4e-13, "r²SCAN": 3.4e-13}, "its_range_among_the_hybrids_in_decades": 0.3, "in_HSE06": {"coupling_eV_per_u½Å": 0.049, "coupling_taken_at": "Sn_Si–Zr_Si(-1)", "Sommerfeld_factor_at_300_K": 1.0, "coefficient_at_300_K_cm³_per_s": 3e-06, "cross_section_cm²": {"150 K": 3.3e-13, "450 K": 1.3e-13}, "its_activation_energy_near_300_K_eV": -0.02}}, "hole_capture": {"reaction": "Sn_Si–Zr_Si(-1) + h⁺ → Sn_Si–Zr_Si(0)", "centre": "attractive", "energy_released_eV": {"HSE06": 5.8, "DD-r²SCAN": 7.52, "HISS": 6.6, "r²SCAN": 4.77}, "barrier_on_the_curves_eV": {"HSE06": "over 2.5", "DD-r²SCAN": "over 2.5", "HISS": "over 2.5"}, "Marcus's_barrier_eV": {"HSE06": 1.73, "DD-r²SCAN": "over 2.5", "HISS": 2.01, "r²SCAN": 1.01}, "emitted_light_eV": {"HSE06": 3.6, "DD-r²SCAN": 5.09, "HISS": 4.18, "r²SCAN": 2.68}, "its_width_at_0_K_eV": {"HSE06": 0.59, "DD-r²SCAN": 0.61, "HISS": 0.61, "r²SCAN": 0.58}, "absorbed_light_that_frees_the_carrier_eV": {"HSE06": 7.68, "DD-r²SCAN": 9.79, "HISS": 8.79, "r²SCAN": 6.58}, "doubts_on_the_cross_section": "An attractive centre often captures much faster through its hydrogen-like states.", "direct_multiphonon_cross_section_at_300_K_cm²": {"HSE06": "under 1e-24", "DD-r²SCAN": "under 1e-24", "HISS": "under 1e-24", "r²SCAN": "under 1e-24"}, "in_HSE06": {"coupling_eV_per_u½Å": 0.0017, "coupling_taken_at": "Sn_Si–Zr_Si(0)", "Sommerfeld_factor_at_300_K": 63.0}}, "agreement_between_methods": {"the_level_lies": {"in the gap's upper half": "HSE06, DD-r²SCAN, HISS and r²SCAN"}, "the_lower_barrier_on_the_curves_is": {"the electron's": "HSE06, HISS and r²SCAN"}, "the_electron's_capture_is": {"inverted": "HSE06, DD-r²SCAN, HISS and r²SCAN"}, "the_hole's_capture_is": {"inverted": "HSE06, DD-r²SCAN, HISS and r²SCAN"}, "range_of_λ_among_the_hybrids_as_percent_of_its_mean": 14}, "atoms_in_HSE06": {"orbital_that_takes_the_carrier": "By Löwdin's projections at x = 0.5 and one k-point, which can make like atoms differ, it has 56% on Sn1 (mostly s), 12% on O3 (mostly p) and 10% on O1 (mostly p), and 1% on the half of the atoms that is furthest from the defect.", "bonds_and_near_distances_that_change_most_Å_from_0_to_-1": ["O3–Zr1 3.641 → 2.833", "O3–Sn1 1.906 → 2.067", "O1–Sn1 1.896 → 1.999", "O2–Sn1 1.907 → 1.998", "O4–Sn1 1.907 → 1.997", "O5–Zr1 1.928 → 1.969"], "columns": "atom | place at x = 0, in Å from the defect's middle | move to x = 1, in Å | moments at x = 0 and 1, in μB | Bader charges likewise", "nearest_atoms": ["Sn1 | 1.35 -0.28 1.02 | 0.21 -0.35 0.07 | 0.00 0.52 | 2.60 2.02", "Zr1 | -1.35 0.28 -1.02 | 0.23 -0.10 0.22 | 0.00 0.00 | 2.68 2.69", "O1 | 3.07 -0.59 0.29 | 0.29 0.58 0.18 | 0.00 0.12 | -1.48 -1.52", "O2 | 0.44 0.56 -0.44 | 0.29 -0.25 -0.04 | 0.00 0.02 | -1.27 -1.28", "O3 | 0.34 -1.85 1.41 | -0.60 0.25 -0.17 | 0.00 0.15 | -1.48 -1.53", "O4 | 1.20 0.94 2.48 | -0.05 -0.06 -0.15 | 0.00 0.04 | -1.48 -1.53", "O5 | -1.91 1.99 -1.71 | 0.15 -0.20 -0.02 | 0.00 0.00 | -1.50 -1.52", "O6 | -1.36 -1.10 -2.38 | -0.03 -0.03 0.15 | 0.00 0.00 | -1.50 -1.51", "O7 | -2.44 -0.38 0.45 | -0.05 0.13 0.09 | 0.00 0.00 | -1.51 -1.53"]}, "curves_in_HSE06": {"columns": "x | Q in u½Å | the cell's energy in eV above its own minimum, of Sn_Si–Zr_Si(0) | of Sn_Si–Zr_Si(-1). Brackets mark a point that the curve leaves out, as one charge's electrons are changing their state there or before it, and a dash one that wasn't obtained.", "points": ["-0.79 | -6.81 | 2.607 | 3.573", "-0.60 | -5.22 | 1.421 | 2.639", "-0.42 | -3.67 | 0.634 | 2.057", "-0.26 | -2.24 | 0.211 | 1.760", "0.00 | 0.00 | 0.000 | 1.547", "0.17 | 1.44 | 0.061 | 1.396", "0.33 | 2.88 | 0.219 | 1.131", "0.50 | 4.32 | 0.460 | 0.768", "0.67 | 5.76 | 0.797 | 0.393", "0.83 | 7.20 | 1.257 | 0.109", "1.00 | 8.64 | 1.868 | 0.000", "1.19 | 10.32 | 2.782 | 0.166", "1.37 | 11.80 | 3.776 | 0.608", "1.55 | 13.40 | 5.028 | 1.401", "1.75 | 15.09 | 6.559 | 2.598"]}, "host_crystal": {"primitive_cell_Å": ["4.9192 0.0000 0.0000", "-2.4596 4.2602 0.0000", "0.0000 0.0000 5.4160"], "supercell_matrix": [[-2, 1, 0], [-2, -3, 0], [2, 1, 2]], "nearest_image_Å": 13, "means_over_directions_in_r²SCAN": {"optical_permittivity": 2.4, "static_permittivity": 4.5, "mean_longitudinal_optical_phonon_meV": 124}, "masses_of_one_band_and_valley_in_HSE06": {"electron": {"density_of_states": 0.49, "harmonic_mean": 0.49}, "hole": {"density_of_states": 4.2, "harmonic_mean": 3.0}}}, "notes_on_the_results": {"notes_with_values_in_HSE06_unless_they_name_another_method": ["The search for starts, in HSE06 or r²SCAN, met a state well under its own lowest Sn_Si–Zr_Si(-1), at this charge or another, in which the host had rearranged further or another defect had formed. That state wasn't taken as a start.", "In the search for starts this pair at 0 lay above its separated parts at every Fermi level, so there it isn't bound, and would last only while they can't move.", "In HSE06, DD-r²SCAN, HISS and r²SCAN an atom moves by over 0.6 Å, so one straight vibration describes the change only roughly.", "In DD-r²SCAN the level stops moving along the line before it reaches the conduction band. An excited state, which an extended curve may follow, or other motions could still take it there, so this doesn't show that electrons are captured slowly.", "A level that involves a strongly relaxed state can depend on the cell. "]}, "run_times": ["HSE06 relaxation and search for lower electronic states in our DFT code, 3 runs (144 atoms): 18 to 42 s each on one H100.", "HSE06 in our DFT code: both charges' relaxations, the points of both curves, and the searches for lower electronic states (144 atoms): 136 s on one H100.", "HSE06 relaxation of the perfect supercell, and band edges in the primitive cell, in our DFT code (144 atoms): 15 s on one H200.", "HSE06 electron–phonon couplings with the band edges in our DFT code (144 atoms): 110 s on one H100.", "DD-r²SCAN in our DFT code: both charges' relaxations, the points of both curves, and the searches for lower electronic states (144 atoms): 232 s on one H100.", "DD-r²SCAN relaxation of the perfect supercell, and band edges in the primitive cell, in our DFT code (144 atoms): 14 s on one H200.", "HISS in our DFT code: both charges' relaxations, the points of both curves, and the searches for lower electronic states (144 atoms): 196 s on one H100.", "HISS relaxation of the perfect supercell, and band edges in the primitive cell, in our DFT code (144 atoms): 24 s on one H200.", "r²SCAN in our DFT code: both charges' relaxations, the points of both curves, and the searches for lower electronic states (144 atoms): 663 s on 32 vCPUs (AMD EPYC 9755).", "r²SCAN relaxation of the perfect supercell, and band edges in the primitive cell, in our DFT code (144 atoms): 10 s on 32 vCPUs (AMD EPYC)."]}